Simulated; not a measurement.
{"formula": "Ca2AlF7", "space_group": "Pnma", "property": "effective masses", "method": {"name": "r²SCAN without spin–orbit coupling or phonons, as the bare bands' conductivity masses, averaged over each edge's carriers at 300 K", "program": "The DFT code and BoltzTraP2 26.3.1", "known_error": "We have no test on bands as narrow as its holes', whose masses depend strongly on the functional, and whose real carriers often hop as small polarons, while in our tests the electrons' masses of 12 semiconductors were 8% off HSE06's."}, "notes": ["A carrier's mass is the harmonic mean over directions.", "The distance to the next band is the least at one k-point, among the states within 0.1 eV of the edge.", "Values are capped at 50 mₑ. A heavier mass is only rough, and the interpolation's noise can make it far too light.", "The remaining notes are on the crystal's structure and ground state.", "The gap of a halide in r²SCAN is typically 25 to 35% too narrow, by our tests."], "values": {"electron_mass_mₑ": 0.62, "electron_masses_by_direction_mₑ": {"along a": 0.59, "along c": 0.62, "along b": 0.65}, "electron_density_of_states_mass_mₑ": 0.61, "effective_density_of_conduction_states_at_300_K_per_cm3": 1.2e+19, "conduction_bottom_at": "Γ", "distance_to_the_next_conduction_band_eV": 1.01, "hole_mass_mₑ": 16, "hole_masses_by_direction_mₑ": {"along a": 6.4, "along c": "over 50", "along b": "over 50"}, "hole_density_of_states_mass_mₑ": 16, "effective_density_of_valence_states_at_300_K_per_cm3": 1.7e+21, "valence_top_at": "Γ", "distance_to_the_next_valence_band_eV": 0.0}, "structure": {"cell": {"a": 7.677, "b": 6.987, "c": 9.525}, "sites": [["Ca", "4c", 0.1161, 0.25, 0.2415], ["Ca", "4c", 0.3044, 0.25, 0.8936], ["Al", "4c", 0.3118, 0.25, 0.5564], ["F", "4c", 0.0331, 0.25, 0.0088], ["F", "4c", 0.0967, 0.25, 0.6263], ["F", "4c", 0.374, 0.25, 0.1281], ["F", "8d", 0.1294, 0.5712, 0.1853], ["F", "8d", 0.2485, 0.5736, 0.9246]], "relaxed_in": "r²SCAN", "starting_structure": "a measured one from the Crystallography Open Database"}, "ground_state": {"method": "r²SCAN", "program": "dft", "energy_above_hull_meV_per_atom": 1, "magnetic_order": "none"}, "notes_on_the_results": {"notes": ["Holes, whose edge lies at Γ: 6.41 mₑ along a, 64 along c and 80 along b, with a harmonic mean of 16.3. Their density-of-states mass, with all bands and valleys, is 16.3 mₑ. At the edge's own wavevector, the next band lies 0.03 eV lower. Among the states within 0.1 eV of the edge, that vertical distance falls to zero."]}, "run_times": {"this_property": ["r²SCAN single point with band energies, 5 runs (40 atoms, 24 k-points): from 17 s (bands at 30 k-points) to 57 s (bands at 320 k-points) on 16 vCPUs (AMD EPYC), summing to 3.5 min.", "r²SCAN single point with band energies (40 atoms, 24 k-points, bands at 1 k-point): 27 s on 4 vCPUs (AMD EPYC).", "BoltzTraP2, band interpolation and Boltzmann transport (40 atoms, 15 bands, 293 irreducible k-points): 5 s on 4 vCPUs (Intel Xeon).", "Together these used 59 vCPU-minutes."]}}